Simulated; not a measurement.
{"formula": "W2C", "space_group": "P-31m", "property": "core-level shift in X-ray photoemission", "of": {"line": "C 1s", "reference": "graphite, in space group 194"}, "method": {"name": "r²SCAN without spin–orbit coupling, with a core electron lifted to the Fermi level on one atom in a supercell of 54 atoms, and the valence electrons relaxed (ΔSCF). Our own script subtracts the reference crystal's result", "program": "VASP 6.6.1", "known_error": "In our tests on 43 lines of metals it missed the measured shifts by 0.3 eV on average, and Pd's and Pt's in intermetallics were about 0.6 too high."}, "notes": ["The sites of C are numbered as the structure lists them, and a value without a site is the mean over its atoms.", "A positive shift is a higher binding energy than the reference's. The initial-state part is from the level's depth in the ground state, and the screening part is positive where the hole is screened less well than in the reference. Satellites, vibrations and surfaces are left out.", "The level's depth is from the crystal's own cell, and the screening part from two runs of the supercell with the same settings, with the hole and without. There the hole's atom is a species of its own, and the others may have softer PAW files.", "The reference was calculated at its measured structure."], "caution": "The crystal's structure or ground state is in some doubt; see the notes after the results.", "structure": {"cell": {"a": 5.226, "c": 4.744}, "sites": [["W", "6k", 0.3321, 0, 0.2476], ["C", "1a", 0, 0, 0], ["C", "2d", "1/3", "2/3", 0.5]], "relaxed_in": "r²SCAN", "starting_structure": "a calculated one from the Open Quantum Materials Database"}, "values": {"binding_energy_from_the_fermi_level_eV": 283.57, "binding_energy_shift_eV": -0.83, "initial_state_part_eV": 0.25, "screening_part_eV": -1.08, "binding_energy_from_the_fermi_level_by_site_eV": {"C1": 283.46, "C2": 283.63}, "binding_energy_shift_by_site_eV": {"C1": -0.94, "C2": -0.77}, "initial_state_part_by_site_eV": {"C1": 0.11, "C2": 0.32}, "screening_part_by_site_eV": {"C1": -1.05, "C2": -1.1}, "counted_from": "the Fermi level", "reference_counted_from": "the Fermi level"}, "ground_state": {"method": "r²SCAN", "program": "our DFT code", "energy_above_hull_meV_per_atom": 127, "magnetic_order": "none"}, "notes_on_the_results": {"notes": ["The remaining notes are on the crystal's structure and ground state.", "Another structure of this formula, one from the Materials Project in space group Pbcn, lies 16 meV per atom below the crystal."]}, "run_times": {"this_property": ["VASP, r²SCAN ground state with its core levels, 2 runs: 23 s (4 atoms, 7,290 k-points) and 87 s (9 atoms, 1,100 k-points) on 16 vCPUs.", "VASP, r²SCAN ΔSCF core-level binding energy from a ground state and a core-hole run, 3 runs (48 k-points): from 6.3 min (96 atoms) to 13 min (54 atoms) on 16 vCPUs (AMD EPYC), summing to 31 min.", "Together these used 8.9 vCPU-hours.", "Its runs, timed or not, include those on its reference."]}}